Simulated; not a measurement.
{"formula": "La6Ge2C", "space_group": "P2_1/c", "property": "electric field gradients and quadrupole couplings", "method": {"name": "r²SCAN", "program": "dft", "known_error": "These runs use the DFT code's usual PAW data, as the ground state did."}, "notes": ["The gradients are for atoms at rest. Vzz is the tensor's principal value of largest size. A coupling is the size of eQVzz/h, for the isotope's tabulated quadrupole moment Q (Stone, IAEA, INDC(NDS)-0833, 2021). A site's number counts its element's sites in the structure's order.", "The gradients are those of the magnetic state, whose order, uneven filling of the orbitals or slight distortion can give a site a gradient or an asymmetry that the structure's symmetry forbids. Where it makes a site's atoms differ, the largest is given. An NQR line leaves out the hyperfine field of that order, which would split it.", "The remaining notes are on the crystal's structure and ground state.", "r²SCAN can give a metal moments that are too large, or that the real one lacks, and can choose the wrong order."], "caution": "Some of these results are doubtful; see the notes after them.", "structure": {"cell": {"a": 6.715, "b": 8.01, "c": 12.054, "beta": 121.83}, "sites": [["La", "4e", 0.1178, 0.0292, 0.2417], ["La", "4e", 0.2018, 0.6943, 0.0559], ["La", "4e", 0.3781, 0.1613, 0.0537], ["Ge", "4e", 0.3199, 0.1154, 0.749], ["C", "2a", 0, 0, 0]], "relaxed_in": "r²SCAN", "starting_structure": "a calculated one from the Alexandria database"}, "values": {"sites": {"La1": {"Vzz_1e21_V_per_m2": 11.5, "asymmetry": 0.66, "Vzz_axis": "at 82° to its shortest bond (to C)", "isotope": "139La", "quadrupole_coupling_size_MHz": 57.3, "highest_NQR_line_MHz": 11.7}, "La2": {"Vzz_1e21_V_per_m2": 17.2, "asymmetry": 0.96, "Vzz_axis": "at 73° to its shortest bond (to C)", "isotope": "139La", "quadrupole_coupling_size_MHz": 85.4, "highest_NQR_line_MHz": 16.5}, "La3": {"Vzz_1e21_V_per_m2": 4.86, "asymmetry": 0.75, "Vzz_axis": "at 90° to its shortest bond (to C)", "isotope": "139La", "quadrupole_coupling_size_MHz": 24.2, "highest_NQR_line_MHz": 4.87}, "Ge": {"Vzz_1e21_V_per_m2": -4.34, "asymmetry": 0.61, "isotope": "73Ge", "quadrupole_coupling_size_MHz": 20.6, "highest_NQR_line_MHz": 3.32}, "C": {"Vzz_1e21_V_per_m2": -0.42, "asymmetry": 0.7}}}, "ground_state": {"method": "r²SCAN", "program": "dft", "energy_above_hull_meV_per_atom": 16, "magnetic_order": "ferromagnetic", "kind_of_order_is_decided_in_this_method": false}, "notes_on_the_results": {"notes": ["At Ge and C, a coarser mesh of k-points may change the gradient by up to a quarter, or by 0.04 × 10²¹ V/m² where it is small.", "Where the asymmetry is near 1, Vzz's sign and axis say little.", "The remaining notes are on the crystal's structure and ground state.", "The magnetic order is undecided, since a rougher run with opposed spins, which are slight within the atomic spheres, ended near or below parallel spins and wasn't followed up."]}, "run_times": {"this_property": ["r²SCAN single point with electric field gradients (18 atoms, 320 k-points, spin-polarised): 4.8 min on 16 vCPUs (Intel Xeon).", "r²SCAN single point with electric field gradients on a coarser k-mesh as a check (18 atoms, 160 k-points, spin-polarised): 5.5 min on 16 vCPUs (Intel Xeon).", "Together these used 2.7 vCPU-hours."]}}